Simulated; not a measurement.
{"formula": "Ca3Al3NbSi2O14", "space_group": "P321", "property": "point defect", "of": {"defect": "F on O's site", "site": ["O", "2d", "1/3", "2/3", 0.7812]}, "method": {"name": "r²SCAN supercell at one k-point, searched from several starting structures in PBEsol, corrected for its size, and set against HSE06's band edges", "program": "VASP 6.6.1, with our DFT code for the band edges and the permittivity, and pydefect 0.10.1 for the correction"}, "notes": ["Only the nearest neighbours are listed, so longer bonds may be left out. In such a compound of Nb, HSE06's gap may be too wide as well as too narrow, and the levels' depths err with it. The edges' error also passes into the formation energies of charged states, and of those with a shallow or localised carrier.", "The remaining notes are on the crystal's structure and ground state.", "In a wide-gap oxide of Ti, V, Nb, Ta, Mo or W, the gap in r²SCAN is typically 0 to 15% below the measured edge of absorption, by our tests."], "structure": {"cell": {"a": 8.011, "c": 4.911}, "sites": [["Ca", "3e", 0.4232, 0, 0], ["Al", "3f", 0.7435, 0, 0.5], ["Nb", "1a", 0, 0, 0], ["Si", "2d", "1/3", "2/3", 0.4558], ["O", "2d", "1/3", "2/3", 0.7812], ["O", "6g", 0.0905, 0.2269, 0.7579], ["O", "6g", 0.155, 0.6835, 0.3197]], "relaxed_in": "r²SCAN", "starting_structure": "a calculated one from the Materials Cloud three-dimensional crystals database, as copied in the data set Massive Atomic Diversity"}, "values": {"host_band_gap_eV": 5.59, "stable_charges": [1, 0], "further_charges_may_be_stable": true, "transition_levels": [{"charges": "+1/0", "above_valence_band_eV": 4.35, "below_conduction_band_eV": 1.24, "kind": "electron localised at the defect"}], "formation_energy_with_fermi_level_at_valence_band_top_eV": {"+1": -3.06, "0": 1.29, "-1": 7.76}, "formation_energy_with_fermi_level_in_mid_gap_eV": -0.27, "growth_for_these_energies": {"favours_the_defect": "most", "chemical_potentials_from_elements_at_0_K_eV": {"F": -4.75, "O": -3.83}, "in_equilibrium_with": ["the phases into which the crystal would decompose, in its place", "solid Ca₂Nb₂O₇ from the Materials Project", "solid CaF₂ from the Materials Project", "solid CaNb₂O₆ from the Materials Project", "solid CaNb₂O₄ from the Materials Project"]}, "unpaired_electrons": {"+1": 0, "0": 1}, "capture_of_a_carrier": {"charge_before": 0, "captures": "hole", "zero_phonon_line_eV": 4.35, "relaxation_energy_eV": 1.34, "mean_phonon_energy_meV": 66, "huang_rhys_factor": 20.2, "classical_barrier_to_nonradiative_capture_eV": 1.71, "emission_peak_if_radiative_eV": 3.02, "emission_width_at_300_K_eV": 0.76}}, "ground_state": {"method": "r²SCAN", "program": "our DFT code", "energy_above_hull_meV_per_atom": 17, "magnetic_order": "none"}, "notes_on_the_results": {"notes": ["Charges from +1 to −1 were calculated, in a supercell of 69 atoms whose images lie 9.4 Å apart. There, at one mean-value k-point, away from Γ, VASP relaxed 13 defect structures with PBEsol, and then, with r²SCAN, the best at each charge that the defect held. A relaxation stops, often at its first step in the second functional, once it is predicted to gain under 4 meV more in the first or 8 meV in the second, and that gain is counted. One that runs out of steps may have up to 50 meV left. The size correction (after Kumagai and Oba) uses a static permittivity of 14.0 to 17.0 by axis. Of three sites it is on the one that is lowest at a charge of +1, by 0.14 and 0.72 eV in PBEsol. Its other charges were started only there, and on another site its levels may differ.", "Aligned by the mean electrostatic potential, HSE06's valence-band top lies 0.77 eV below r²SCAN's, and its conduction-band bottom 0.39 eV above r²SCAN's, whose gap is 4.43 eV with the supercell's settings. Unless it is said below, a deep level stays put while those edges move, so its depth changes by that edge's shift.", "At the level (+1/0) the electron is localised on a single Nb (one with 6 O neighbours). Its energy is taken from the orbital that it fills, in the distorted cell with that orbital empty, since r²SCAN would spread it out, and moves with the conduction-band bottom from r²SCAN to HSE06. It isn't known whether the defect can turn negative, since no starting structure put a second electron into the first one's distortion.", "At a charge of +1, it has 1 Si at 1.64 Å, where O had 1 Si at 1.60 Å. At a charge of 0 the defect has the localised electron. 82% of its orbital is on one Nb. The Nb's 6 bonds to O, of 2.00 Å, lengthen by between 0.01 and 0.18 Å.", "These energies put the crystal 17 meV per atom above its competing phases of other formulas, which is within the functional's error, so it is taken as level with them, which narrows the chemical potentials' range or fixes them.", "At a charge of 0 the defect can capture a hole from the valence-band top, which frees 4.35 eV. The atoms then move, by 4.1 amu^½ Å in mass-weighted distance, and give 1.34 eV to phonons, so the emission peaks at 3.02 eV. Of that relaxation, 0.48 eV is the correction for the cell's size, mostly for the ions' polarisation beyond it. The motion and its forces are only those within the cell. By the forces that set off that motion, the phonons' mean energy is 66 meV, and so the Huang–Rhys factor is 20. That makes the band 0.70 eV wide at half its height in the cold, and 0.76 eV at 300 K. The two states' parabolas cross 1.7 eV up, which is the classical barrier to capture without light. Any error in HSE06's gap passes into these energies. Stiff modes rule the phonons' mean energy, so the Huang–Rhys factor is a lower bound. The hole is taken from its band's edge, though by this method it first traps itself in this crystal, by 1.19 eV, which would lower the zero-phonon line by as much. In our tests in GaN, this method's emission peaks were 0.15 to 0.9 eV too low.", "By this method an electron also traps itself in the perfect crystal, by 0.92 eV, so no more than the rest of its depth binds it to the defect.", "F₂ and O₂ are taken as no richer than at 1000 K and 1 bar, and all else is at 0 K. With the Fermi level less than 3.06 eV above the valence-band top its energy is below zero, so it would form until it had pushed the Fermi level back."], "on_the_method": {"known_error": "Twenty donors' levels were 0.15 eV from measured ones on average, but the seven deeper than 0.1 eV were 0.4 off and the worst 1.4; formation energies were 0.5 eV off for Schottky and Frenkel pairs, nearly all in halides, and a like calculation of neutral oxygen vacancies was 0.8 eV off."}}, "run_times": {"this_property": ["Our DFT code, r²SCAN single point (23 atoms, 36 k-points): 12 s on 4 vCPUs (AMD EPYC).", "Our DFT code, HSE06 single point with band energies (23 atoms, 36 k-points, bands at 5 k-points): 79 s on 16 vCPUs (AMD EPYC).", "Our DFT code, r²SCAN single point with band energies (23 atoms, 72 k-points, bands at 4 k-points): 16 s on 4 vCPUs (AMD EPYC).", "Our DFT code, r²SCAN DFPT Γ-point phonons, permittivity and Born charges with their ground state (23 atoms, 36 k-points, further k-points of its own for the field's response): 42 s on 16 vCPUs (AMD EPYC).", "pydefect, finite-size charge corrections, 15 runs: 2 to 4 s each on 4 vCPUs, summing to 47 s.", "Its runs, timed or not, include those on the perfect crystal, and any on an element, but not those behind its hull of competing phases."]}}